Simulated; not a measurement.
{"formula": "AgGaCr4S8", "space_group": "F-43m", "property": "lattice thermal conductivity", "of": {"temperature_K": 600}, "method": {"name": "the phonons' Boltzmann equation with three-phonon, four-phonon and isotope scattering but none by spins, and wave-like tunnelling between branches, on forces from r²SCAN", "program": "The DFT code, phono3py 4.13 and FourPhonon 1.3, with our own scripts for the force constants", "known_error": "In our test of r²SCAN near 300 K on 44 crystals that are bonded in three dimensions, it lay typically 13% above single crystals' measured values and 50% above polycrystals', and one in ten was off by a factor of 2. None of those was a metal or a magnet, or held hydrogen."}, "notes": ["The crystal is taken as perfectly ordered, and any mixing of its elements on one kind of site, as in a solid solution, would usually lower the conductivity, and greatly if their masses differ widely.", "The conductivity is a mean over directions, for the perfect lattice as it is at 0 K, whether or not that survives to this temperature.", "The force constants were fitted to the forces in 28 randomly displaced supercells, with Born charges found by perturbation theory with PBEsol+U, on the crystal as relaxed in that, with a U of 2.8 eV on Cr.", "The strongest bonds set the cubic forces' share, which says little of a loosely held atom.", "The carriers' medians are weighted by the heat that each mode carries, and that of the free path needn't be the product of the other two. These medians follow whichever modes still carry the heat, so more scattering can raise them.", "Branches are counted from the lowest at each wavevector.", "The phonons' mesh has 729 wavevectors, and a listed mode's share of the heat is that of all its equivalent wavevectors together. The modes nearest Γ also stand for the longer waves that the mesh misses, so their shares, and those of the lowest frequencies, depend on the mesh.", "Tunnelling between branches is in the conductivity, and is left out of the shares of the heat and of the medians.", "An element's sites are numbered in the order in which the structure lists them.", "The heat capacity and the diffusivity too are the vibrations' alone.", "Wavevectors q are in the reciprocal axes of the conventional cell.", "The remaining notes are on the crystal's structure and ground state.", "r²SCAN can choose the wrong magnetic order, or give one to a crystal that really has none."], "caution": "The crystal's structure or ground state is in some doubt; see the notes after the results.", "values": {"conductivity_W_per_m_K": 4.2, "isotopically_pure_conductivity_W_per_m_K": 4.2, "conductivity_in_100_nm_grains_W_per_m_K": 2.3, "frequency_below_which_heat_is_carried_in_100_nm_grains_cm-1": {"50%": 60, "90%": 173}, "percent_of_heat_by_the_lowest_three_branches_in_100_nm_grains": 61, "lattice_thermal_diffusivity_mm2_per_s": 1.9, "isochoric_heat_capacity_MJ_per_m3_K": 2.18, "heat_carriers": {"median_free_path_nm": 81, "median_speed_km_per_s": 2.8, "median_lifetime_ps": 30, "percent_of_heat_capacity_that_carries_half_the_heat": 0.26}, "frequency_below_which_heat_is_carried_cm-1": {"50%": 38, "90%": 144}, "percent_of_heat_by_frequency_cm-1": {"0 to 20": 17, "20 to 40": 34, "40 to 60": 20, "60 to 80": 6, "80 to 100": 2, "100 to 120": 4, "120 to 140": 5, "140 to 160": 5, "160 to 180": 1, "180 to 200": 1, "over 200": 4}, "percent_of_heat_by_branch": {"1": 27, "2": 30, "3": 22, "4": 1, "5": 1, "6": 2, "7 to 42": 16}, "modes_that_carry_the_most_heat": [{"branch": 3, "at": "q = (1/9, 1/9, 1/9)", "equivalent_wavevectors": 8, "frequency_cm-1": 38, "speed_km_per_s": 5.8, "lifetime_ps": 43, "percent_of_heat": 11.4}, {"branch": 1, "at": "q = (1/9, 1/9, 1/9)", "equivalent_wavevectors": 8, "frequency_cm-1": 18, "speed_km_per_s": 2.8, "lifetime_ps": 140, "percent_of_heat": 8.7}, {"branch": 2, "at": "q = (1/9, 1/9, 1/9)", "equivalent_wavevectors": 8, "frequency_cm-1": 18, "speed_km_per_s": 2.8, "lifetime_ps": 140, "percent_of_heat": 8.7}, {"branch": 3, "at": "q = (2/9, 0, 0)", "equivalent_wavevectors": 6, "frequency_cm-1": 42, "speed_km_per_s": 5.5, "lifetime_ps": 35, "percent_of_heat": 5.9}, {"branch": 1, "at": "q = (1/3, 1/9, 1/9)", "equivalent_wavevectors": 24, "frequency_cm-1": 36, "speed_km_per_s": 2.9, "lifetime_ps": 30, "percent_of_heat": 4.2}, {"branch": 2, "at": "q = (2/9, 0, 0)", "equivalent_wavevectors": 6, "frequency_cm-1": 23, "speed_km_per_s": 3.0, "lifetime_ps": 80, "percent_of_heat": 4.1}, {"branch": 1, "at": "q = (2/9, 0, 0)", "equivalent_wavevectors": 6, "frequency_cm-1": 23, "speed_km_per_s": 3.0, "lifetime_ps": 80, "percent_of_heat": 4.1}, {"branch": 2, "at": "q = (1/3, 1/9, 1/9)", "equivalent_wavevectors": 24, "frequency_cm-1": 36, "speed_km_per_s": 2.7, "lifetime_ps": 30, "percent_of_heat": 3.7}], "heat_capacity_weighted_anharmonic_linewidth_percent_of_frequency": 1.8, "cubic_forces_at_classical_thermal_displacements_percent_of_harmonic": 24, "four_phonon_percent_of_heat_carrying_phonons_scattering": 14, "tunnelling_percent_of_conductivity": 5}, "structure": {"cell": {"a": 10.099}, "sites": [["Ag", "4a", 0, 0, 0], ["Ga", "4c", 0.25, 0.25, 0.25], ["Cr", "16e", 0.6283, 0.6283, 0.6283], ["S", "16e", 0.3829, 0.3829, 0.3829], ["S", "16e", 0.8608, 0.8608, 0.8608]], "relaxed_in": "r²SCAN", "starting_structure": "a calculated one, made by putting other elements into a structure from the Materials Project or the Crystallography Open Database and relaxing it with the learned potential PET-OMat"}, "ground_state": {"method": "r²SCAN", "program": "dft", "energy_above_hull_meV_per_atom": 0, "magnetic_order": "antiferromagnetic"}, "notes_on_the_results": {"notes": ["The forces are those of the antiferromagnetic state that was calculated, at 0 K. Its spins then have less symmetry than the crystal, so the fit averages the force constants over their domains, and misses the harmonic forces by 2.5%. Heat that the spins carry is left out, and so is their scattering of phonons. That scattering would lower the lattice's part, above all where the spins are disordered. In our test at 300 K, MnF₂, MnO and MnTe, and NiO and Fe₂O₃ with a U, came out at 0.7 to 1.4 times their measured conductivities, but Cr₂O₃ at 3.4 times.", "The conductivity would be 18% higher without four-phonon scattering, and unchanged in the relaxation-time approximation.", "Our own correction for the longest sound waves, which phono3py's mesh samples poorly, gives 18% of the conductivity.", "The grains' walls are taken to scatter every phonon. The conductivity in grains includes 0.21 W/(m K) of tunnelling, which was calculated again with the walls' scattering added to the modes' widths.", "Tunnelling isn't calculated again for the mean values without four-phonon scattering and with one isotope of each element, but is held at 0.22 W/(m K).", "By the fitted force constants, the lowest optical mode at Γ is 94 cm⁻¹, with 74% of its kinetic energy on Ag and 14% on S; and the lowest mode of the waves that double the cell, at L, is 62 cm⁻¹, moving the atoms mostly across the wavevector, with 47% of its kinetic energy on Ag, 27% on S (19% on S2) and 25% on Cr. A mode can be low because its atoms are heavy, so these shares needn't show which atom is held most loosely.", "A separate calculation of its harmonic spectrum, by frozen waves, found no imaginary mode at its own wavevectors.", "The remaining notes are on the crystal's structure and ground state.", "In its magnetic order, a distortion strains the crystal by up to 0.2%, which is averaged out in the structure that is given.", "Without a U, the gap in r²SCAN of a compound with moments on an open d shell can be several times too narrow."]}, "run_times": {"this_property": ["Drawing of randomly displaced supercells: 1 s on 4 vCPUs (Intel Xeon).", "r²SCAN single point, 11 runs (spin-polarised): from 45 s (140 atoms, 3 k-points) to 1.8 min (140 atoms, 6 k-points) on 16 vCPUs, summing to 14 min.", "r²SCAN single point, 10 runs (spin-polarised): from 3 s (84 atoms, 4 k-points) to 8 s (140 atoms, 12 k-points) on one H100 GPU, summing to 50 s.", "r²SCAN single point, 11 runs (spin-polarised): from 67 s (112 atoms, 3 k-points) to 4.5 min (112 atoms, 4 k-points) on 4 vCPUs, summing to 27 min.", "PBEsol+U single point, 2 runs (28 atoms, spin-polarised): 48 s (36 k-points) and 54 s (72 k-points) on 4 vCPUs (Intel Xeon 6975P-C).", "PBEsol+U relaxation (28 atoms, 36 k-points, spin-polarised, 5 steps): 47 s on 4 vCPUs (AMD EPYC 9R45).", "PBEsol+U single point with band energies, 2 runs (28 atoms, 72 k-points, spin-polarised): 38 s (bands at 6 k-points) and 71 s (bands at 29 k-points) on 4 vCPUs (AMD EPYC).", "PBEsol+U DFPT permittivity and Born charges with their ground state (28 atoms, 75 k-points, 384-point k-mesh for the field's response in a reduced basis, spin-polarised): 5.0 min on 32 vCPUs (AMD EPYC).", "phono3py and FourPhonon, phonon Boltzmann transport with three-phonon scattering and randomly sampled four-phonon processes, after a fit of force constants to given forces (14 atoms, 729 three-phonon q-points): 99 s on 16 vCPUs (AMD EPYC).", "Together these used 9.0 vCPU-hours and 50 s of an H100."]}}